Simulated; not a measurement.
{"formula": "BeAs2", "space_group": "C2/c", "property": "point defect", "of": {"defect": "P on As's site", "site": ["As", "8f", 0.1691, 0.0627, 0.9273]}, "method": {"name": "r²SCAN supercell at one k-point, searched from several starting structures in PBEsol, corrected for its size, and set against HSE06's band edges", "program": "VASP 6.6.1, with our DFT code for the band edges and the permittivity, and pydefect 0.10.1 for the correction", "known_error": "This sort of defect wasn't checked systematically, but donors' levels deeper than 0.1 eV were 0.4 eV from measured ones on average, and anion vacancies' 0.6 eV; formation energies were 0.5 eV off for Schottky and Frenkel pairs, nearly all in halides, and a like calculation of neutral oxygen vacancies was 0.8 eV off."}, "notes": ["An electron that might trap itself beside it wasn't sought. Only the nearest neighbours are listed, so longer bonds may be left out."], "values": {"host_band_gap_eV": 1.01, "stable_charges": [0], "transition_levels": [], "formation_energy_with_fermi_level_at_valence_band_top_eV": {"0": 0.04}, "formation_energy_with_fermi_level_in_mid_gap_eV": 0.04, "growth_for_these_energies": {"favours_the_defect": "most", "chemical_potentials_from_elements_at_0_K_eV": {"P": -0.49, "As": -0.24}, "in_equilibrium_with": ["solid BeP₂ from the Materials Project"]}}, "structure": {"cell": {"a": 10.694, "b": 10.692, "c": 8.369, "beta": 108.61}, "sites": [["Be", "8f", 0.0826, 0.1862, 0.0755], ["Be", "8f", 0.17, 0.4389, 0.4242], ["As", "4e", 0, 0.0746, 0.25], ["As", "4e", 0, 0.5503, 0.25], ["As", "8f", 0.0798, 0.3125, 0.5705], ["As", "8f", 0.1691, 0.0627, 0.9273], ["As", "8f", 0.2381, 0.3122, 0.2504]], "relaxed_in": "r²SCAN", "starting_structure": "a guess, made by putting other elements into another crystal's structure, and relaxing or resizing it with learned potentials"}, "ground_state": {"method": "r²SCAN", "program": "our DFT code", "energy_above_hull_meV_per_atom": 0, "magnetic_order": "none"}, "notes_on_the_results": {"notes": ["Charges from +2 to −2 were calculated, in a supercell of 48 atoms whose images lie 9.9 Å apart. There, at one mean-value k-point, away from Γ, VASP relaxed 17 defect structures with PBEsol, and then, with r²SCAN, the best at each charge that the defect held. A relaxation stops, often at its first step in the second functional, once it is predicted to gain under 4 meV more in the first or 8 meV in the second, and that gain is counted. One that runs out of steps may have up to 50 meV left. The size correction (after Kumagai and Oba) uses a static permittivity of 11.5 to 12.0 by axis. Of three sites it is on the one that is lowest at a charge of 0, by 0.08 and 0.09 eV in PBEsol. Its other charges were started only there, and on another site its levels may differ. Of the five sites that As has, only three were calculated.", "Aligned by the mean electrostatic potential, HSE06's valence-band top lies 0.23 eV below r²SCAN's, and its conduction-band bottom 0.16 eV above r²SCAN's, whose gap is 0.63 eV with the supercell's settings. Unless it is said below, a deep level stays put while those edges move, so its depth changes by that edge's shift.", "The defect is neutral at every Fermi level, with no level in the gap.", "At a charge of 0, it has 2 Be at 2.14 Å and 2 As at 2.34 Å, where As had 2 Be at 2.21 Å and 2 As at 2.43 Å.", "The remaining notes are on the crystal's structure and ground state.", "At its size, the gap in r²SCAN is typically 20 to 40% too narrow, by our tests, and can be under half the real one."]}, "run_times": {"this_property": ["Our DFT code, r²SCAN single point (24 atoms, 18 k-points): 17 s on 4 vCPUs (AMD EPYC).", "Our DFT code, HSE06 single point with band energies, 2 runs (24 atoms, 45 k-points): 4.1 min (bands at 2 k-points) and 4.5 min (bands at 1 k-point) on 32 vCPUs (AMD EPYC).", "Our DFT code, r²SCAN single point with band energies (24 atoms, 45 k-points, bands at 4 k-points): 12 s on 16 vCPUs (AMD EPYC).", "Our DFT code, r²SCAN DFPT Γ-point phonons, permittivity and Born charges with their ground state (24 atoms, 100 k-points, further k-points of its own for the field's response): 5.8 min on 16 vCPUs (AMD EPYC).", "pydefect, finite-size charge corrections, 12 runs: 2 s each on 4 vCPUs (Intel Xeon), summing to 24 s.", "Its runs, timed or not, include those on the perfect crystal, and any on an element, but not those behind its hull of competing phases."]}}